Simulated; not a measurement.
{"formula": "MgGaAlTe3Se", "space_group": "P1", "property": "lattice thermal conductivity", "of": {"temperature_K": 600}, "method": {"name": "the phonons' Boltzmann equation with three-phonon, four-phonon and isotope scattering, and wave-like tunnelling between branches, on forces from r²SCAN+rVV10", "program": "The DFT code, phono3py 4.13 and FourPhonon 1.3, with our own scripts for the force constants", "known_error": "In our test of r²SCAN near 300 K on 44 crystals that are bonded in three dimensions, it lay typically 13% above single crystals' measured values and 50% above polycrystals', and one in ten was off by a factor of 2."}, "notes": ["Ga and Al are ordered here on sites with like surroundings, over which a real sample may mix them at random. The conductivity is the ordered model's. Scattering by disorder is left out, so the disordered alloy's may be several times lower, above all where it mixes unlike masses.", "The conductivity is a mean over directions, for the perfect lattice as it is at 0 K, whether or not that survives to this temperature.", "The force constants were fitted to the forces in 296 randomly displaced supercells, with Born charges found by perturbation theory with r²SCAN.", "The strongest bonds set the cubic forces' share, which says little of a loosely held atom.", "The carriers' medians are weighted by the heat that each mode carries, and that of the free path needn't be the product of the other two. These medians follow whichever modes still carry the heat, so more scattering can raise them.", "Branches are counted from the lowest at each wavevector.", "The phonons' mesh has 1,573 wavevectors, and a listed mode's share of the heat is that of all its equivalent wavevectors together. The modes nearest Γ also stand for the longer waves that the mesh misses, so their shares, and those of the lowest frequencies, depend on the mesh. The four-phonon rates are sampled at random, so the lifetime and share of a mode that is scattered mostly that way can be far off.", "Tunnelling between branches is in the conductivity, and is left out of the shares of the heat and of the medians.", "An element's sites are numbered in the order in which the structure lists them.", "Wavevectors q are in the reciprocal axes of the conventional cell.", "The values leave out spin–orbit coupling.", "The remaining notes are on the crystal's structure and ground state.", "The gap in r²SCAN+rVV10 is typically 20 to 30% too narrow, by our tests.", "With spin–orbit coupling a gap in r²SCAN+rVV10 is usually too narrow, so it needn't be nearer the real one than the gap without."], "values": {"conductivity_W_per_m_K": 2.5, "conductivity_by_axis_W_per_m_K": {"a": 2.3, "b": 2.3, "c": 2.8}, "principal_conductivities_W_per_m_K": [2.2, 2.3, 3.1], "isotopically_pure_conductivity_W_per_m_K": 2.6, "conductivity_in_100_nm_grains_W_per_m_K": 1.7, "conductivity_by_axis_within_one_100_nm_grain_W_per_m_K": {"a": 1.5, "b": 1.5, "c": 1.9}, "frequency_below_which_heat_is_carried_in_100_nm_grains_cm-1": {"50%": 39, "90%": 81}, "percent_of_heat_by_the_lowest_three_branches_in_100_nm_grains": 76, "lattice_thermal_diffusivity_mm2_per_s": 1.9, "isochoric_heat_capacity_MJ_per_m3_K": 1.35, "heat_carriers": {"median_free_path_nm": 42, "median_speed_km_per_s": 1.9, "median_lifetime_ps": 20, "percent_of_heat_capacity_that_carries_half_the_heat": 1.2}, "frequency_below_which_heat_is_carried_cm-1": {"50%": 33, "90%": 73}, "percent_of_heat_by_frequency_cm-1": {"0 to 10": 5, "10 to 20": 18, "20 to 30": 20, "30 to 40": 22, "40 to 50": 14, "50 to 60": 6, "60 to 70": 4, "70 to 80": 4, "80 to 90": 3, "over 90": 4}, "percent_of_heat_by_branch": {"1": 33, "2": 28, "3": 22, "4": 2, "5": 2, "6": 3, "7 to 21": 9}, "modes_that_carry_the_most_heat": [{"branch": 1, "at": "q = (1/13, 0, 0)", "equivalent_wavevectors": 2, "frequency_cm-1": 8, "speed_km_per_s": 2.5, "lifetime_ps": 180, "percent_of_heat": 1.9}, {"branch": 1, "at": "q = (0, 1/11, 0)", "equivalent_wavevectors": 2, "frequency_cm-1": 9, "speed_km_per_s": 2.2, "lifetime_ps": 160, "percent_of_heat": 1.4}, {"branch": 1, "at": "q = (0, 1/11, −1/11)", "equivalent_wavevectors": 2, "frequency_cm-1": 9, "speed_km_per_s": 2.4, "lifetime_ps": 120, "percent_of_heat": 1.4}, {"branch": 3, "at": "q = (0, 0, 1/11)", "equivalent_wavevectors": 2, "frequency_cm-1": 17, "speed_km_per_s": 3.3, "lifetime_ps": 63, "percent_of_heat": 1.2}, {"branch": 3, "at": "q = (1/13, 0, −1/11)", "equivalent_wavevectors": 2, "frequency_cm-1": 20, "speed_km_per_s": 3.8, "lifetime_ps": 45, "percent_of_heat": 1.1}, {"branch": 3, "at": "q = (1/13, 0, 0)", "equivalent_wavevectors": 2, "frequency_cm-1": 16, "speed_km_per_s": 3.5, "lifetime_ps": 56, "percent_of_heat": 1.1}, {"branch": 3, "at": "q = (0, 1/11, 0)", "equivalent_wavevectors": 2, "frequency_cm-1": 21, "speed_km_per_s": 3.7, "lifetime_ps": 39, "percent_of_heat": 1.0}, {"branch": 3, "at": "q = (0, 1/11, −1/11)", "equivalent_wavevectors": 2, "frequency_cm-1": 20, "speed_km_per_s": 3.5, "lifetime_ps": 44, "percent_of_heat": 1.0}], "heat_capacity_weighted_anharmonic_linewidth_percent_of_frequency": 2.3, "that_linewidth_without_four_phonon_scattering_percent": 1.3, "cubic_forces_at_classical_thermal_displacements_percent_of_harmonic": 26, "four_phonon_percent_of_heat_carrying_phonons_scattering": 15, "tunnelling_percent_of_conductivity": 3}, "structure": {"cell": {"a": 6.045, "b": 6.12, "c": 7.111, "alpha": 115.19, "beta": 113.92, "gamma": 90.94}, "sites": [["Mg", "1a", 0, 0, 0], ["Ga", "1a", 0.4735, 0.4727, 0.9912], ["Al", "1a", 0.2389, 0.712, 0.4775], ["Te", "1a", 0.0914, 0.5681, 0.7147], ["Te", "1a", 0.5966, 0.1132, 0.7126], ["Te", "1a", 0.8517, 0.858, 0.2654], ["Se", "1a", 0.377, 0.3757, 0.2534]], "relaxed_in": "r²SCAN+rVV10", "starting_structure": "a calculated one from the Open Quantum Materials Database"}, "ground_state": {"method": "r²SCAN+rVV10", "program": "dft", "energy_above_hull_meV_per_atom": 27, "magnetic_order": "none"}, "notes_on_the_results": {"notes": ["The direction of the lowest principal value lies 43° from the normal to b and c.", "The conductivity would be 19% higher without four-phonon scattering, and 1% lower in the relaxation-time approximation.", "Our own correction for the longest sound waves, which phono3py's mesh samples poorly, gives 10% of the conductivity.", "The grains' walls are taken to scatter every phonon. The conductivity in grains includes 0.07 W/(m K) of tunnelling, which was calculated again with the walls' scattering added to the modes' widths. The values by axis within one grain include tunnelling.", "By the fitted force constants, the lowest optical mode at Γ is 61 cm⁻¹, with 77% of its kinetic energy on Te (35% on Te2 and 27% on Te1); and the lowest mode of the waves that double the cell, at q = (0, 1/2, 0), is 36 cm⁻¹, with 64% of its kinetic energy on Te (31% on Te3 and 30% on Te1), 15% on Se and 12% on Ga. Under 40 cm⁻¹ the fit can be off by tens of cm⁻¹, and can hide a weak instability. A mode can be low because its atoms are heavy, so these shares needn't show which atom is held most loosely.", "A separate calculation of its harmonic spectrum, by frozen waves, found no imaginary mode at its own wavevectors."]}, "run_times": {"this_property": ["Drawing of randomly displaced supercells: 2 s on 4 vCPUs (AMD EPYC).", "r²SCAN+rVV10 single point, 206 runs: from 7 s (35 atoms, 9 k-points) to 19 s (35 atoms, 16 k-points) on 16 vCPUs (AMD EPYC), summing to 38 min.", "r²SCAN+rVV10 single point, 94 runs (21 atoms): from 16 s (9 k-points) to 32 s (12 k-points) on 4 vCPUs (AMD EPYC), summing to 35 min.", "r²SCAN DFPT permittivity and Born charges with their ground state (7 atoms, 96 k-points, further k-points of its own for the field's response): 50 s on 16 vCPUs (AMD EPYC).", "phono3py and FourPhonon, phonon Boltzmann transport with three-phonon scattering and randomly sampled four-phonon processes, after a fit of force constants to given forces (7 atoms, 1,573 three-phonon q-points): 11 min on 16 vCPUs (AMD EPYC).", "Together these used 15 vCPU-hours."]}}